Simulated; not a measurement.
{"fragment": "C", "formula": "C", "covered_by": "CH*, 4 in the cell, or 3.9 a nm²", "face": "Ir(111)", "about": "Part of a network of reactions for the thermal atomic layer deposition of Ir on itself. The slab was cut from the crystal at rev-vdW-DF2's lattice (a = 3.859 Å), and is 11.1 Å thick, with its lowest 67% of atoms held. In rev-vdW-DF2's tests of this slab with Cl, CO and an adatom, a finer k-mesh than the energies' moved an energy of adsorption by up to 0.02 eV (1.0%), a wider cell (where the site was the same) by 0.05 eV (2.3%), and more held layers by 0.06 eV (2.9%), where the percentages are of those energies' mean size.", "method": "Plane-wave PAW DFT in our DFT code. rev-vdW-DF2 made the structures and vibrations, from starts that learned potentials proposed, and r²SCAN+rVV10, optB88-vdW and RPBE are single points on those structures. optB88-vdW is close kin to rev-vdW-DF2, so their agreement shows little. RPBE has no dispersion, so it binds large fragments too weakly, to the slab and to each other. A star marks what is adsorbed. Energies are electronic, with no zero-point energy unless they say so. PET-MAD ran with D3 dispersion. The slab is Ir96, with its lowest 64 atoms held, in a cell of 1.03 nm² by 27.5 Å, with a dipole correction. Its k-mesh is 2×2 shifted for structures and 3×3 shifted for energies, which are extrapolated from a Gaussian smearing of 0.2 eV. Each energy had a search for lower electronic states. rev-vdW-DF2's also tested for a magnet, and the other methods have spin only where it found one. In a bond or a structure the slab's atoms are marked (s) and the layer's (l), and z is from the slab's highest atom under the layer alone. Atoms count as bonded within 1.22 times the sum of their covalent radii plus 0.1 Å, and hollows of different stacking aren't told apart. Wavenumbers are with the slab held still, so by the reduced mass the stretch of a bond to one of its atoms is too low, by up to about half where that atom is much the lighter. The layer is held still too, so the stretch of a heavy atom's bond to one of its light atoms can be several times too low. The layer's copies are spectators, and whatever the equation names is added to them. Every structure has that same count, which stay whole on the slab but are arranged anew, and its energy is taken against the layer alone, as its own search arranged it, which needn't be the lowest way. What is added can squeeze the spectators into the rest of a small cell, which can cost more than on a wide face at this coverage. Only a metal atom that is added, bare or in a complex, may bond to spectators, and not if one of its ligands is their like. Any other bond to one counts as another species, and so as another step. Whether such a layer would form, or last at a process's temperature, isn't tested here.", "the_layer_alone_in_rev-vdW-DF2": {"copies_by_their_bonds": {"C to 3 Ir": 4}}, "known_errors": ["Against 9 binding energies of H, O and small molecules on Ru, Rh and Ir, derived from measurements, the mean absolute error was 0.33 eV (29% of the mean size) in rev-vdW-DF2, 0.49 (43%) in r²SCAN+rVV10, 0.33 (29%) in optB88-vdW and 0.29 (25%) in RPBE. In rev-vdW-DF2, all of them were too strong. RPBE's error is mostly that of NH₃ and two alkanes, which it binds too weakly or not at all. In rev-vdW-DF2, 7 differences between them of over 0.2 eV (0.61 on average) were 25% off, and 100% had the right sign. So rev-vdW-DF2 missed our pass mark (0.2 eV and 25%, with differences under 50% off and 85% right in sign). Trends between faces are barely tested. No measured case had a halogen, a precursor or a large ligand, or was on Mo or a compound.", "That check is of clean faces. Among spectators only two values were checked, water's binding among O on Ru and CO's barrier to burning among O on Rh (with 0.44 of a layer, against the measured 0.5), and the mean absolute error was 0.18 eV (20% of the mean size) in rev-vdW-DF2, 0.33 (37%) in r²SCAN+rVV10, 0.18 (21%) in optB88-vdW and 0.27 (30%) in RPBE. These are too few for a pass.", "A lower arrangement may exist. A fragment that is no step's reactant has seldom had such a start.", "Of 161 random states and tops on covered faces, a search twice as long from another seed found one lower by over 0.1 eV for 29 (18%), by 1.12 eV at most, and only a higher one for 25. It found one for 1 of the 2 that had none.", "In 14 random cases with no spin in the narrower cells, VASP's r²SCAN+rVV10 gave the saddles' heights over their two ends within 0.008 eV of this program's on average (1.0% of their mean size), and 0.04 eV at worst."], "search": "The learned potential PET-MAD relaxed 72 starts, and then 32 changes to the lowest. Some were set aside, as it bonded to a spectator (6 starts); a spectator broke up (2 starts). Another learned potential relaxed the lowest again. DFT relaxed 4 of the proposed structures.", "reaction": "CH4(g) → C* + 2 H2(g)", "its_energy_eV": {"covered": {"rev-vdW-DF2": 1.72, "r²SCAN+rVV10": 1.77, "optB88-vdW": 1.8, "RPBE": 2.09, "range": "0.37 eV, 20% of their mean size (0.08 eV without RPBE)", "signs": "agree"}, "clean": {"rev-vdW-DF2": 1.38, "r²SCAN+rVV10": 1.4, "optB88-vdW": 1.46, "RPBE": 1.74}}, "rise_from_the_clean_face_eV": {"rev-vdW-DF2": 0.34, "r²SCAN+rVV10": 0.36, "optB88-vdW": 0.34, "RPBE": 0.35, "range": "0.02 eV, 6% of their mean size (0.02 eV without RPBE)", "signs": "agree"}, "in_rev-vdW-DF2": {"bonded": "C to 3 Ir", "bonded_on_the_clean_face": "C to 3 Ir", "bonds_to_the_slab_Å": {"C1–Ir(s)": [1.94, 1.94, 1.94]}, "bader_charge_e": -0.46, "work_function_eV": {"the_layer_alone": 4.89, "with_it": 4.93}, "wavenumbers_cm-1": "513 523 607", "to_the_nearest_spectators_Å": ["C1–C(l) 4.65", "C1–C(l) 4.68", "C1–C(l) 4.69"], "structure_Å": "C1 0.00 0.00 1.02; Ir(s) -1.42 -0.78 -0.03; Ir(s) 1.42 -0.81 -0.02; Ir(s) -0.03 1.63 -0.03; C(l) -4.04 -2.30 1.25; C(l) -0.03 4.67 1.26; C(l) 3.99 2.44 1.25"}, "run_times": ["a search for a fragment's layers with the learned potential PET-MAD (136 atoms): 1,180 s on 16 vCPUs (AMD EPYC).", "anneals by molecular dynamics, and relaxations with a learned potential, and not DFT (104 atoms): 106 s on one shared H100.", "relaxations with a learned potential, and not DFT, 2 runs (104 to 105 atoms): 1 s each on one shared H100.", "rev-vdW-DF2 relaxation of a slab in our DFT code, 8 runs (104 to 105 atoms): 71 to 185 s each on 16 vCPUs (AMD EPYC).", "rev-vdW-DF2 single point on a slab in our DFT code, with a search for lower electronic states, 3 runs (104 to 105 atoms): 42 to 915 s each on 16 vCPUs (AMD EPYC, Intel Xeon).", "a search for a fragment's poses with the learned potential PET-MAD (97 atoms): 49 s on 16 vCPUs (AMD EPYC).", "a search for a fragment's poses among spectators with the learned potential PET-MAD (105 atoms): 159 s on 16 vCPUs (AMD EPYC).", "r²SCAN+rVV10 single point on a slab in our DFT code, with a search for lower electronic states, 2 runs (104 to 105 atoms): 216 to 299 s each on 16 vCPUs (AMD EPYC).", "optB88-vdW single point on a slab in our DFT code, with a search for lower electronic states, 2 runs (104 to 105 atoms): 81 to 94 s each on 16 vCPUs (AMD EPYC).", "RPBE single point on a slab in our DFT code, with a search for lower electronic states, 2 runs (104 to 105 atoms): 54 to 60 s each on 16 vCPUs (AMD EPYC).", "rev-vdW-DF2 force constants of an adsorbate by finite differences in our DFT code (105 atoms): 313 s on 16 vCPUs (Intel Xeon)."]}